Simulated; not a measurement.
{"formula": "Zn2(BO3)(OH)", "space_group": "P2_1", "property": "surface energy and band edges", "of": {"face": "(1 0 -1)", "termination": "OH, with Zn at 1.49 Å beneath it as cut"}, "method": {"name": "r²SCAN on a slab, with HSE06 for the band edges that are marked so", "program": "dft", "known_error": "In our tests on ten faces, ionisation energies were on average 0.4 eV off in HSE06 and 0.8 in r²SCAN, and up to 1.1 and 1.7 too low (MgO), and seven faces' affinities 0.3 and 0.4 eV off on average, and up to 0.9 and 1.2; the surface energy is untested."}, "notes": ["The band edges are the crystal's own, and leave out the face's states in the gap.", "The cut isn't flat, but goes round some atoms.", "The slab is bare and stoichiometric. A learned potential (PET-OMat) chose its cut and starting positions, from which r²SCAN relaxed it, with its middle held. A reconstruction may have been missed.", "The remaining notes are on the crystal's structure and ground state.", "The gap in r²SCAN is typically 20 to 30% too narrow, by our tests."], "caution": "Some of these results are doubtful; see the notes after them.", "structure": {"cell": {"a": 5.668, "b": 4.922, "c": 6.808, "beta": 98.31}, "sites": [["Zn", "2a", 0.0572, 0, 0.1454], ["Zn", "2a", 0.4273, 0.5171, 0.6277], ["H", "2a", 0.0208, 0.6783, 0.5345], ["B", "2a", 0.3268, 0.5021, 0.2078], ["O", "2a", 0.0822, 0.5174, 0.6089], ["O", "2a", 0.1553, 0.6375, 0.0816], ["O", "2a", 0.3456, 0.2243, 0.1922], ["O", "2a", 0.4719, 0.6376, 0.3549]], "relaxed_in": "r²SCAN", "starting_structure": "a calculated one from the Open Quantum Materials Database", "slab": {"atoms": 80, "thickness_A": 23.3, "surface_cell": {"a": 4.92, "b": 8.21, "gamma": 90.0}}}, "values": {"surface_energy_J_per_m2": 0.65, "ionisation_energy_eV": 5.65, "electron_affinity_eV": 2.07, "ionisation_energy_hse06_eV": 6.52, "electron_affinity_hse06_eV": 1.54, "gap_at_face_eV": 3.33, "empty_surface_states_below_conduction_bottom_eV": 0.24, "tensile_surface_stress_averaged_over_directions_N_per_m": 2.4, "outer_atoms_move_out_from_slab_middle_A": {"H": -0.07, "O": -0.97}}, "ground_state": {"method": "r²SCAN", "program": "dft", "energy_above_hull_meV_per_atom": 9, "magnetic_order": "none"}, "notes_on_the_results": {"notes": ["Relaxing moves O atoms by up to 1.8 Å, so the values are of a face that has rearranged, and may no longer end as it was cut.", "The cut breaks 5.0 Zn–O (1.95 Å) bonds per nm², besides 5.0 H···O (1.98 Å) hydrogen bonds, for the two new faces together.", "Another cut of this face gives 0.65 J/m²."]}, "run_times": {"this_property": ["The learned potential PET-OMat, first guess at the structure, which DFT may not use (16 atoms): 10 s on 4 vCPUs (Intel Xeon).", "The learned potential PET-OMat, screening and relaxations of candidate slabs, 3 runs (at most 128 atoms): from 2.8 min (1 face) to 7.8 min (13 faces) on 16 vCPUs, summing to 13 min.", "r²SCAN relaxation in a fixed cell, 8 runs (cell with vacuum): from 21 s (32 atoms, 12 k-points, 11 steps) to 55 s (96 atoms, 8 k-points, 6 steps) on 16 vCPUs (Intel Xeon), summing to 5.7 min.", "r²SCAN single point, 8 runs: from 13 s (16 atoms, 90 k-points) to 45 s (48 atoms, 6 k-points, cell with vacuum) on 4 vCPUs (Intel Xeon), summing to 3.4 min.", "r²SCAN single point, 7 runs (cell with vacuum): from 12 s (48 atoms, 20 k-points) to 40 s (96 atoms, 10 k-points) on 16 vCPUs, summing to 2.6 min.", "r²SCAN single point with band energies, 4 runs (cell with vacuum): from 47 s (48 atoms, 20 k-points, bands at 28 k-points) to 82 s (80 atoms, 15 k-points, bands at 22 k-points) on 16 vCPUs, summing to 3.9 min.", "r²SCAN single point with band energies, 2 runs (16 atoms, bands at 1 k-point): 9 s (36 k-points) and 9 s (48 k-points) on 4 vCPUs (Intel Xeon).", "HSE06 single point with band energies (16 atoms, 36 k-points, bands at 1 k-point): 11 s on 16 vCPUs (AMD EPYC).", "HSE06 single point, 4 runs (cell with vacuum): from 29 s (32 atoms, 9 k-points) to 81 s (48 atoms, 6 k-points) on 16 vCPUs (Intel Xeon), summing to 3.9 min.", "Together these used 8.2 vCPU-hours.", "These runs were for 4 cuts of its faces together."]}}